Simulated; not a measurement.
{"formula": "Y4Cu7O16", "space_group": "P-1", "property": "Bader charges", "method": {"name": "r²SCAN, with Bader's analysis of the density", "program": "our DFT code", "known_error": "In our tests on over 100 crystals, our DFT code's and VASP's mean charges of an element differed by 0.01 e in the median, and by about 0.3 e at most, in perchlorates, where our DFT code's match a calculation with all the electrons."}, "notes": ["Sites are numbered by element in the order of the structure's list, and are given only where an element's atoms differ by 0.05 e or more.", "A Bader charge is not an oxidation state: in a salt it's usually smaller, and in an alloy it also counts how the atoms share the space.", "Our own script averages the atoms' charges, and gives any maximum of the density on a bond between two like atoms of a non-metal or metalloid to those atoms.", "The remaining notes are on the crystal's structure and ground state.", "r²SCAN can choose the wrong magnetic order, or give one to a crystal that really has none."], "caution": "The crystal's structure or ground state is in some doubt; see the notes after the results.", "values": {"mean_charges_e": {"Y": 2.26, "Cu": 1.24, "O": -1.11}, "charges_of_unlike_sites_e": {"Cu1": 1.26, "Cu2": 1.26, "Cu3": 1.17, "Cu4": 1.19, "Cu5": 1.23, "Cu6": 1.23, "Cu7": 1.29, "Cu8": 1.28, "Cu9": 1.24, "O1": -1.09, "O2": -1.08, "O3": -1.08, "O4": -1.17, "O5": -1.1, "O6": -1.13, "O7": -1.15, "O8": -1.1, "O9": -1.13, "O10": -1.09, "O11": -1.09, "O12": -1.12, "O13": -1.12, "O14": -1.09, "O15": -1.12, "O16": -1.08}, "mean_basin_volumes_Å3": {"Y": 11.8, "Cu": 9.1, "O": 11.8}}, "structure": {"cell": {"a": 6.132, "b": 10.005, "c": 10.171, "alpha": 101.65, "beta": 97.11, "gamma": 97.13}, "sites": [["Y", "2i", 0.1052, 0.686, 0.5345], ["Y", "2i", 0.1545, 0.8188, 0.2149], ["Y", "2i", 0.3468, 0.1933, 0.2807], ["Y", "2i", 0.4117, 0.3053, 0.973], ["Cu", "1a", 0, 0, 0], ["Cu", "1b", 0, 0, 0.5], ["Cu", "1c", 0, 0.5, 0], ["Cu", "1f", 0.5, 0, 0.5], ["Cu", "2i", 0.136, 0.7468, 0.8739], ["Cu", "2i", 0.2476, 0.4994, 0.7495], ["Cu", "2i", 0.2603, 0.5021, 0.2571], ["Cu", "2i", 0.266, 0.9972, 0.7623], ["Cu", "2i", 0.3631, 0.2453, 0.6217], ["O", "2i", 0.0196, 0.4893, 0.3513], ["O", "2i", 0.0605, 0.8378, 0.7411], ["O", "2i", 0.0691, 0.1742, 0.6091], ["O", "2i", 0.1129, 0.3897, 0.8545], ["O", "2i", 0.1531, 0.105, 0.9006], ["O", "2i", 0.1711, 0.3266, 0.1466], ["O", "2i", 0.2073, 0.6645, 0.0149], ["O", "2i", 0.2333, 0.0141, 0.4027], ["O", "2i", 0.2397, 0.9961, 0.1212], ["O", "2i", 0.2722, 0.3175, 0.481], ["O", "2i", 0.3339, 0.6822, 0.3573], ["O", "2i", 0.3621, 0.8983, 0.6121], ["O", "2i", 0.3807, 0.6102, 0.6534], ["O", "2i", 0.4253, 0.8152, 0.8903], ["O", "2i", 0.4526, 0.1613, 0.7639], ["O", "2i", 0.4877, 0.5161, 0.1526]], "relaxed_in": "r²SCAN", "starting_structure": "a calculated one from the Materials Project"}, "ground_state": {"method": "r²SCAN", "program": "our DFT code", "energy_above_hull_meV_per_atom": 57, "magnetic_order": "ferrimagnetic"}, "notes_on_the_results": {"notes": ["The remaining notes are on the crystal's structure and ground state.", "Without a U, the gap in r²SCAN of a compound with moments on an open d shell can be several times too narrow."]}, "run_times": {"this_property": ["Our DFT code, r²SCAN single point with Bader charges (54 atoms, 168 k-points, spin-polarised): 25 min on 16 vCPUs (AMD EPYC)."]}}